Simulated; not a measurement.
{"formula": "C14H6CuN7", "space_group": "C222_1", "property": "spin–orbit splittings at the band edges", "method": {"name": "r²SCAN with spin–orbit coupling", "program": "dft", "known_error": "In our tests on 11 semiconductors with no atom heavier than tellurium, r²SCAN's split-off energies were typically 5% under the measured ones (in Carrier and Wei, arXiv:cond-mat/0403409), while its gaps are usually too narrow, and its spin splittings have had only one test against measurement (Sakano et al., arXiv:1205.3005)."}, "notes": ["The bands, and so the gap, were made self-consistent with spin–orbit coupling, with no atom moved.", "Coordinates of k are in the reciprocal axes of the conventional cell.", "The remaining notes are on the crystal's structure and ground state.", "The gap in r²SCAN+rVV10 is typically 20 to 30% too narrow, by our tests."], "values": {"r²SCAN_gap_without_the_coupling_eV": 2.17, "r²SCAN_gap_with_the_coupling_eV": 2.14, "valence_top_at": "near k = (0.28, 0.89, 0)", "conduction_bottom_at": "zone-boundary point k = (0.5, 0.5, 0)", "valence_spin_splitting_meV": 11, "conduction_spin_splitting_meV": 0, "conduction_spin_splitting_coefficient_α_eV_Å": "under 0.05"}, "structure": {"cell": {"a": 4.765, "b": 19.667, "c": 15.524}, "sites": [["Cu", "4a", 0.1996, 0, 0], ["C", "4b", 0, 0.014, 0.25], ["C", "4b", 0, 0.9427, 0.25], ["C", "8c", 0.1061, 0.1252, 0.2816], ["C", "8c", 0.1194, 0.4641, 0.8582], ["C", "8c", 0.1165, 0.3305, 0.0811], ["C", "8c", 0.1883, 0.1192, 0.5504], ["C", "8c", 0.1725, 0.0565, 0.3007], ["C", "8c", 0.2334, 0.1807, 0.3228], ["N", "4b", 0, 0.8838, 0.25], ["N", "8c", 0.0335, 0.0782, 0.5268], ["N", "8c", 0.0588, 0.4795, 0.5949], ["N", "8c", 0.1545, 0.2761, 0.8603], ["H", "8c", -0.0516, 0.3551, 0.1174], ["H", "8c", 0.0257, 0.3032, 0.0266], ["H", "8c", 0.2721, 0.205, 0.6228]], "relaxed_in": "r²SCAN+rVV10", "starting_structure": "a measured one from the Crystallography Open Database"}, "ground_state": {"method": "r²SCAN+rVV10", "program": "dft", "energy_above_hull_meV_per_atom": 352, "magnetic_order": "none"}, "notes_on_the_results": {"notes": ["Without the coupling, neither edge is a threefold level that lies clear of the other bands, so no split-off energy is given.", "Spins at the valence edge: the band's two branches lie 11 meV apart. The edge is a valley away from the k-points at which time reversal makes them meet, so it has no linear coefficient.", "Spins at the conduction edge: the band's two branches lie within 1 meV of each other. Near the zone-boundary point k = (0.5, 0.5, 0) they have no splitting that is linear in k, or one with a coefficient under 0.05 eV Å. The fit gives about 0.008, which is too small to be resolved here.", "The remaining notes are on the crystal's structure and ground state.", "Its volume ends 7% smaller than in the measured structure from which it began. The calculation leaves out thermal and zero-point expansion."]}, "run_times": {"this_property": ["r²SCAN single point, 2 runs (56 atoms): 17 s (20 k-points) and 28 s (81 k-points) on 16 vCPUs (AMD EPYC).", "r²SCAN single point with band energies, 2 runs (56 atoms, 20 k-points): 21 s (bands at 32 k-points) and 28 s (bands at 29 k-points) on 16 vCPUs (AMD EPYC).", "r²SCAN+SOC single point with band energies (56 atoms, 20 k-points, with a search for the band edges over many further k-points): 3.1 min on 16 vCPUs (AMD EPYC).", "Together these used 74 vCPU-minutes."]}}